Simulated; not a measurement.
{"formula": "Ba3Sb2O6", "space_group": "C2/m", "property": "spin–orbit splittings at the band edges", "method": {"name": "r²SCAN with spin–orbit coupling", "program": "dft", "known_error": "In our tests on 11 semiconductors with no atom heavier than tellurium, r²SCAN's split-off energies were typically 5% under the measured ones (in Carrier and Wei, arXiv:cond-mat/0403409), while its gaps are usually too narrow, and its spin splittings have had only one test against measurement (Sakano et al., arXiv:1205.3005)."}, "notes": ["The bands, and so the gap, were made self-consistent with spin–orbit coupling, with no atom moved.", "The crystal has an inversion, which with time reversal keeps every level twofold, so no band's spins are split.", "Coordinates of k are in the reciprocal axes of the conventional cell.", "The remaining notes are on the crystal's structure and ground state.", "The gap in r²SCAN is typically 20 to 30% too narrow, by our tests."], "caution": "The crystal's structure or ground state is in some doubt; see the notes after the results.", "structure": {"cell": {"a": 6.326, "b": 6.496, "c": 10.371, "beta": 104.54}, "sites": [["Ba", "2a", 0, 0, 0], ["Ba", "4i", 0.1782, 0, 0.3623], ["Sb", "4i", 0.3971, 0, 0.8126], ["O", "4i", 0.2745, 0, 0.6165], ["O", "8j", 0.1127, 0.2784, 0.8079]], "relaxed_in": "r²SCAN", "starting_structure": "a calculated one from the Alexandria database"}, "values": {"r²SCAN_gap_without_the_coupling_eV": 1.57, "r²SCAN_gap_with_the_coupling_eV": 1.57, "valence_top_at": "zone-boundary point k = (0, 1, 0)", "conduction_bottom_at": "zone-boundary point k = (0, 1, 0)", "valence_spin_splitting_meV": 0, "valence_spin_splitting_coefficient_α_eV_Å": 0, "conduction_spin_splitting_meV": 0, "conduction_spin_splitting_coefficient_α_eV_Å": 0}, "ground_state": {"method": "r²SCAN", "program": "dft", "energy_above_hull_meV_per_atom": 94, "magnetic_order": "none"}, "notes_on_the_results": {"notes": ["Without the coupling, neither edge is a threefold level that lies clear of the other bands, so no split-off energy is given.", "The remaining notes are on the crystal's structure and ground state.", "The crystal lies 94 meV per atom above another structure of this formula, a measured one (COD 7222747) in space group P-1."]}, "run_times": {"this_property": ["r²SCAN+SOC single point with band energies (11 atoms, 48 k-points, with a search for the band edges over many further k-points): 11 s on 16 vCPUs (AMD EPYC)."]}}